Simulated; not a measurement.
{"formula": "Y2TiRh4As3", "space_group": "P-4m2", "property": "orbital make-up of the electronic states", "method": {"name": "r²SCAN, with Löwdin's projections of the states", "program": "our DFT code", "known_error": "In our tests on 61 crystals, our DFT code and VASP agreed within 0.05 eV on a centre and 1 point on a share nine times in ten, but another choice of orbitals often changes a share by 10 to 60% of itself, and typically moves a centre by 0.1 eV, or by 0.3 for an early metal's d and 0.7 for a metal's p."}, "notes": ["Our DFT code projects the states on free atoms' orbitals, made orthogonal by Löwdin's method, and our own script averages over energy, so counts and shares are approximate.", "A shell's centre is the mean energy of the middle 80% of its filled states, over all its element's atoms, and its marks are the means around their 10% and 90% points. Its count includes its share of the bonds, so a formally empty shell has one too.", "Energies are from the Fermi level, and states are counted down to −12 eV, or −17 for Y 4d, Ti 3d, As 4s and As 4p. A shell may have gaps between its marks, so its centre is a mean and needn't be a level. Weight in a distant band can pull a mark far out, and the centre too.", "Densities of states are of both spins, and are converged to about 5%, except beside narrow peaks and in dips. Those at the Fermi level are averaged over about 0.1 eV, so beside a steep edge they take in its tail.", "The rest of the states lies in shells that aren't named, such as most elements' outer s, or in no orbital, as between the atoms. Most metals' empty p shells aren't projected on, so their neighbours' counts and shares take in part of that weight.", "The d shell of Y is wide enough to take in part of the neighbours' states, so its weight in the filled states and at the Fermi level can be too high."], "structure": {"cell": {"a": 4.025, "c": 10.818}, "sites": [["Y", "2g", 0, 0.5, 0.2692], ["Ti", "1a", 0, 0, 0], ["Rh", "1c", 0.5, 0.5, 0.5], ["Rh", "1d", 0, 0, 0.5], ["Rh", "2g", 0, 0.5, 0.861], ["As", "1b", 0.5, 0.5, 0], ["As", "2g", 0, 0.5, 0.6385]], "relaxed_in": "r²SCAN", "starting_structure": "a calculated one from the Alexandria database"}, "values": {"filled_shells": {"Y 4d": {"electrons_per_atom": 2.1, "centre_eV": -2.74, "lower_mark_eV": null, "upper_mark_eV": -0.4}, "Ti 3d": {"electrons_per_atom": 2.8, "centre_eV": -2.26, "lower_mark_eV": -5.0, "upper_mark_eV": -0.3}, "Rh 4d": {"electrons_per_atom": 8.3, "centre_eV": -3.03, "lower_mark_eV": -5.2, "upper_mark_eV": -1.3}, "As 4s": {"electrons_per_atom": 1.5, "centre_eV": -12.28, "lower_mark_eV": -12.7, "upper_mark_eV": -8.3}, "As 4p": {"electrons_per_atom": 3.6, "centre_eV": -4.54, "lower_mark_eV": -6.2, "upper_mark_eV": -1.1}}, "states_at_the_fermi_level_per_eV_per_atom": 0.58, "mean_states_per_eV_per_atom_in_ranges_from_the_fermi_level": {"−1.5 to 0 eV": 0.61, "−0.3 to 0 eV": 0.55, "0 to 0.3 eV": 0.62, "0 to 1.5 eV": 0.52}, "shares_at_the_fermi_level_percent": {"Rh 4d": 29, "Y 4d": 23, "Ti 3d": 22, "As 4p": 15, "As 4s": 1, "the rest": 11}, "states_at_the_fermi_level_per_eV_per_atom_of_its_element": {"Y 4d": 0.67, "Ti 3d": 1.26, "Rh 4d": 0.42, "As 4s": 0.017, "As 4p": 0.29}}, "ground_state": {"method": "r²SCAN", "program": "our DFT code", "energy_above_hull_meV_per_atom": 103, "magnetic_order": "none"}, "notes_on_the_results": {"notes": ["Part of Y 4d lies far down, among the s bands, which pull its lower mark down to −8.0 eV, so that isn't given as a value.", "Within 1.5 eV of the Fermi level the density of states, per eV and atom and averaged over about 0.1 eV, is highest (0.80) at −0.85 eV. Within 1.5 eV of the Fermi level it is lowest (0.37) at +0.40 eV."]}, "run_times": {"this_property": ["Our DFT code, r²SCAN single point with density of states (10 atoms, 324 k-points, 1,536-point k-mesh for the density of states): 35 s on 16 vCPUs (AMD EPYC)."]}}